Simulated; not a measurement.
{"formula": "La3Ag2Sn4", "space_group": "C2/m", "property": "relaxed structure and formation energy", "method": {"name": "r²SCAN", "program": "dft", "known_error": "On alloys and other crystals with few anions or none in our tests, it missed measured formation enthalpies by 0.05 eV per atom and volumes by 1.5% on average. Its competing phases and elements may have used any of our builds. Put on one zero, their energies agreed within 0.13 meV per atom in nine of ten, but about one magnetic run in fifty ended in another state."}, "notes": ["A learned potential took the relaxation's first steps, and DFT finished it. No distortion of lower symmetry was looked for, except any that an order of spins or orbitals brings, so the crystal may be unstable against one.", "The values with spin–orbit coupling rest on a further run, with no atom moved. All the others leave it out.", "The hull is built from a list of measured and predicted phases of these elements, in the same method. Most of those were relaxed by a learned potential and then loosely by DFT, which in a few left the potential's cell as it was.", "In our tests the cohesive energies of 22 transition metals missed by 0.4 eV per atom on average, and a compound carries its elements' errors in proportion.", "The states at the Fermi level are averaged over about 0.1 eV.", "A label such as La1 counts that element's sites, in the structure's order.", "The formation energy is relative to double hcp La, fcc Ag and grey Sn.", "Our list of phases has no other structure of this formula, so none was compared.", "r²SCAN puts grey tin, the reference for Sn, about 0.1 eV per atom too far below white tin, the metal (against the real difference in Mehl et al., arXiv:2010.07168). So a metal's formation energy can be about 0.1 eV too high for each Sn atom, as our fit to measured intermetallics also finds, with a wide scatter. That changes its energy above the hull only where elemental Sn is a competing phase."], "structure": {"cell": {"a": 11.766, "b": 4.805, "c": 9.213, "beta": 107.46}, "sites": [["La", "2a", 0, 0, 0], ["La", "4i", 0.363, 0, 0.3135], ["Ag", "4i", 0.3231, 0, 0.6498], ["Sn", "4i", 0.0757, 0, 0.3964], ["Sn", "4i", 0.2937, 0, 0.9384]], "relaxed_in": "r²SCAN", "before_relaxation": {"source": "a calculated one from the Alexandria database", "space_group": "C2/m", "cell": {"a": 11.797, "b": 4.816, "c": 9.241, "beta": 108.09}, "sites": [["La", "2a", 0, 0, 0], ["La", "4i", 0.3643, 0, 0.3118], ["Ag", "4i", 0.3183, 0, 0.6432], ["Sn", "4i", 0.0741, 0, 0.3936], ["Sn", "4i", 0.2943, 0, 0.936]]}}, "values": {"formation_energy_eV_per_atom": -0.711, "energy_above_hull_meV_per_atom": 22, "cohesive_energy_eV_per_atom": 4.11, "band_gap_eV": 0.0, "states_at_fermi_level_per_eV_per_atom": 0.36, "unenhanced_sommerfeld_coefficient_mJ_per_K2_per_mol_of_atoms": 0.85, "density_g_per_cm3": 7.4, "volume_Å3_per_atom": 27.6, "magnetic_order": "none", "formation_energy_with_spin_orbit_eV_per_atom": -0.714, "band_gap_with_spin_orbit_eV": 0.0, "states_at_fermi_level_with_spin_orbit_per_eV_per_atom": 0.36, "dimensions_of_bonding": 3, "is_polar": false, "nearest_neighbours_Å": {"Ag–Sn": 2.77, "La–Ag": 3.27, "La–Sn": 3.3}, "neighbours": {"La1": "8 Sn (4 at 3.34, 2 at 3.49 and 2 at 3.67 Å)", "La2": "4 Ag (1 at 3.27, 2 at 3.34 and 1 at 3.61 Å), 8 Sn at 3.30 to 3.68 Å and 1 La at 3.94 Å", "Ag": "4 Sn (2 at 2.77, 1 at 2.78 and 1 at 3.14 Å) and 4 La (1 at 3.27, 2 at 3.34 and 1 at 3.61 Å)", "Sn1": "3 Ag (2 at 2.77 and 1 at 3.14 Å), 1 Sn at 2.98 Å and 6 La at 3.39 to 3.68 Å", "Sn2": "1 Ag at 2.78 Å, 2 Sn at 2.97 Å and 6 La at 3.30 to 3.67 Å"}, "shortest_distances_of_other_pairs_Å": {"Ag–Ag": 3.67}, "lowest_mixture_of_other_formulas": [{"formula": "La3Ag4Sn4", "space_group": "Immm", "share_of_atoms": 0.407, "formation_energy_eV_per_atom": -0.645, "structure_is_from": "the Materials Project"}, {"formula": "La2Sn3", "space_group": "P-1", "share_of_atoms": 0.37, "formation_energy_eV_per_atom": -0.837, "structure_is_from": "the Materials Project"}, {"formula": "LaAgSn", "space_group": "P6_3mc", "share_of_atoms": 0.222, "formation_energy_eV_per_atom": -0.722, "structure_is_by_analogy": true}], "energy_above_that_mixture_meV_per_atom": 22}, "notes_on_the_results": {"notes": ["The relaxed crystal is itself among the listed phases, one from Alexandria.", "No lower state came from starting with parallel or opposed spins."]}, "run_times": {"relaxation_and_ground_state": ["The learned potential PET-MAD, first guess at the structure, which DFT may not use (9 atoms): 12 s on 4 vCPUs (AMD EPYC).", "r²SCAN single point, 8 runs (9 atoms): from 13 s (144 k-points, light settings) to 38 s (120 k-points, spin-polarised, light settings) on 4 vCPUs (AMD EPYC), summing to 3.2 min.", "r²SCAN single point, 4 runs: from 15 s (9 atoms, 400 k-points) to 28 s (18 atoms, 72 k-points, spin-polarised, light settings) on 16 vCPUs (AMD EPYC), summing to 77 s.", "r²SCAN relaxation (9 atoms, 180 k-points, 6 steps): 17 s on 16 vCPUs (AMD EPYC).", "r²SCAN single point with band energies (9 atoms, 192 k-points, bands at 290 k-points): 24 s on 16 vCPUs (AMD EPYC).", "r²SCAN single point with density of states (9 atoms, 100 k-points, 800-point k-mesh for the density of states): 18 s on 16 vCPUs (AMD EPYC).", "r²SCAN+SOC single point with density of states (9 atoms, 100 k-points, 800-point k-mesh for the density of states): 51 s on 16 vCPUs (AMD EPYC).", "Together these used 63 vCPU-minutes."]}}